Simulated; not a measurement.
{"material": "amorphous Fe₆₇Co₁₈Nb₈B₇", "nominal_atomic_percent": {"B": 7.0, "Co": 18.0, "Fe": 67.0, "Nb": 8.0}, "how_its_cells_were_made": "The learned potential PET-OMat-S 1.0 cooled 4 melts of about 100 atoms (starting temperature 2600 to 3300 K) at 71 to 90 K/ps, with its pressure corrected to DFT's, to 45% of their starting temperature, and then to 300 K in a few ps. VASP, in r²SCAN at one k-point, with collinear spin from a ferromagnetic start, then relaxed each glass's atoms and volume at 0 K. So fast a quench leaves more disorder than a real glass has, and the composition may really crystallise or unmix.", "cell": "Number 1 of 4. One cell's values scatter about the glass's.", "atoms_in_the_cell": {"B": 7, "Co": 17, "Fe": 65, "Nb": 8}, "structure": {"method": "A learned potential's quench, relaxed in r²SCAN by VASP.", "cubic_cell_side_angstrom": 10.473, "positions_angstrom": {"B": [[10.09, 5.86, 2.69], [9.15, 9.44, 3.93], [9.77, 2.38, 5.01], [1.97, 9.12, 2.74], [2.85, 4.15, 7.15], [2.46, 0.49, 5.58], [2.31, 2.59, 0.7]], "Co": [[5.89, 0.43, 0.56], [6.78, 6.44, 8.71], [8.58, 3.97, 5.59], [6.51, 8.66, 9.51], [4.77, 4.07, 6.13], [4.8, 2.26, 7.85], [4.01, 10.29, 1.95], [9.07, 0.47, 5.48], [2.69, 6.66, 0.01], [7.59, 6.59, 0.41], [4.19, 9.02, 10.22], [0.25, 2.64, 1.49], [1.98, 7.95, 8.53], [0.19, 9.3, 7.15], [2.02, 9.29, 0.58], [7.28, 2.1, 8.56], [6.62, 8.39, 7.06]], "Fe": [[1.27, 5.57, 4.05], [6.89, 4.14, 7.39], [2.97, 6.22, 6.44], [8.72, 8.1, 8.47], [3.49, 4.39, 0.48], [1.35, 2.12, 4.33], [6.23, 8.7, 1.4], [2.9, 2.25, 6.46], [4.32, 2.27, 1.56], [6.7, 4.94, 4.91], [8.22, 6.23, 6.81], [10.37, 9.31, 2.07], [3.55, 0.89, 10.3], [0.33, 6.89, 6.78], [9.35, 5.93, 4.72], [8.77, 7.37, 2.36], [7.93, 4.95, 2.86], [0.94, 3.99, 10.1], [5.54, 2.64, 10.01], [2.99, 4.18, 4.82], [4.67, 8.26, 5.72], [7.01, 10.02, 4.9], [8.6, 8.81, 0.44], [9.64, 4.91, 8.42], [1.18, 4.98, 1.66], [9.03, 2.38, 7.1], [7.63, 10.45, 7.35], [9.25, 4.68, 0.89], [0.64, 1.15, 6.34], [5.97, 6.43, 2.44], [5.44, 0.11, 8.57], [5.67, 6.25, 6.62], [6.01, 4.57, 0.95], [7.84, 0.26, 9.83], [7.56, 4.36, 9.63], [1.16, 1.28, 10.05], [9.71, 0.63, 0.77], [2.96, 2.92, 9.09], [0.07, 7.81, 4.1], [3.44, 5.65, 2.45], [2.34, 8.81, 6.3], [4.6, 6.19, 4.45], [3.78, 7.94, 1.99], [7.87, 10.23, 2.44], [2.59, 7.56, 4.23], [8.94, 8.51, 5.92], [5.81, 0.92, 3.15], [9.76, 1.09, 3.23], [5.36, 8.85, 3.59], [1.81, 0.83, 2.08], [7.8, 2.36, 3.9], [2.45, 3.33, 2.66], [9.83, 0.61, 8.44], [3.74, 1.75, 4.16], [0.87, 10.0, 4.42], [0.85, 2.74, 8.11], [3.3, 9.84, 4.11], [4.57, 0.09, 6.17], [9.36, 2.63, 9.76], [1.81, 5.44, 8.48], [1.31, 7.26, 2.06], [4.34, 7.89, 8.15], [0.23, 9.26, 9.63], [5.07, 6.76, 0.1], [10.01, 3.78, 3.4]], "Nb": [[5.31, 3.73, 3.27], [2.54, 0.12, 8.12], [7.67, 2.43, 1.42], [10.44, 6.81, 10.42], [7.21, 7.45, 4.43], [4.55, 5.0, 8.61], [0.66, 4.2, 6.11], [6.3, 2.02, 5.83]]}}, "density": {"method": "The volume that VASP's r²SCAN gave after the learned potential's quench.", "known_error": "Against 31 measured amorphous metals it was 3% high on average, and its root-mean-square error in a change was 9%.", "g_per_cm3": 7.88}}